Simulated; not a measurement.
{"formula": "Hf5NbIn2", "space_group": "I4/mmm", "property": "plasma frequency and Fermi velocity", "method": {"name": "r²SCAN", "program": "The DFT code and BoltzTraP2 26.3.1", "known_error": "In our tests on 28 metals, its plasma frequencies missed the measured ones by 13% in the median and were mostly too high, most of all in the magnets Fe and FeSn, at 1.7 and 2.6 times the measured."}, "notes": ["BoltzTraP2 interpolated the bands from 1826 irreducible k-points. The sums over the Fermi surface are at 300 K, without spin–orbit coupling. The plasma frequency is Drude's, unscreened. All electrons are taken to have one mean free path λ, which isn't calculated. Correlations that make electrons heavier are left out."], "values": {"plasma_frequency_eV": 3.7, "rms_fermi_velocity_1e5_m_per_s": 4.0, "resistivity_times_mean_free_path_1e-16_ohm_m2": 15.9, "lowest_plasma_frequency_eV": 3.46, "highest_plasma_frequency_eV": 3.81, "resistivity_times_mean_free_path_along_best_axis_1e-16_ohm_m2": 14.3, "resistivity_times_mean_free_path_along_worst_axis_1e-16_ohm_m2": 20.9}, "structure": {"cell": {"a": 4.372, "c": 18.092}, "sites": [["Hf", "2a", 0, 0, 0], ["Hf", "8g", 0, 0.5, 0.1213], ["Nb", "2b", 0, 0, 0.5], ["In", "4e", 0, 0, 0.2499]], "relaxed_in": "r²SCAN", "starting_structure": "a calculated one from the Alexandria database"}, "ground_state": {"method": "r²SCAN", "program": "dft", "energy_above_hull_meV_per_atom": 77, "magnetic_order": "none"}, "notes_on_the_results": {"notes": ["The plasma frequency is 3.81 eV in the ab plane and 3.46 along c, with a root mean square of 3.70. On their own k-mesh, these sums have 0.71 states per eV and atom at the Fermi level.", "The resistivity times λ is 14.3 × 10⁻¹⁶ Ω m² in the ab plane and 20.9 along c, with a harmonic mean of 15.9."]}, "run_times": {"this_property": ["r²SCAN single point with band energies, 2 runs (8 atoms, 243 k-points): 13 s (bands at 60 k-points) and 16 s (bands at 108 k-points) on 4 vCPUs (AMD EPYC).", "r²SCAN single point with band energies, 7 runs (8 atoms, 243 k-points): from 11 s (bands at 320 k-points) to 63 s (bands at 1,826 k-points) on 16 vCPUs, summing to 3.0 min.", "BoltzTraP2, band interpolation and Boltzmann transport, 5 runs (8 atoms, 6 bands): from 3 s (60 irreducible k-points) to 26 s (1,826 irreducible k-points) on 4 vCPUs (AMD EPYC), summing to 45 s.", "Together these used 54 vCPU-minutes."]}}